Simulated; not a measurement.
{"formula": "Ti2CN", "space_group": "P4/mmm", "property": "electron–phonon coupling and superconductivity", "method": {"name": "Harmonic phonons and their coupling to the electrons by linear response in r²SCAN, without spin–orbit coupling, and then the isotropic Eliashberg equations, with an assumed μ* of 0.13, the conventional value (arXiv:cond-mat/9604124), which we take at the phonons' root mean square energy", "program": "dft", "known_error": "In our tests on 39 superconductors it gave 0.3 to 5.5 times the measured transition temperature, and typically 1.3 times, on 20 its λ was typically 1.5 times the value inferred from experiment, and a few metals that hardly superconduct, or don't, got transitions of up to 12 K."}, "notes": ["The mesh of phonons stands for a supercell 12 Å wide. The electrons' smearing of 0.4 eV, with which the phonons were calculated, can hide a weak charge-density wave.", "Our own script gets the gap at 0 K, which is Δ and not 2Δ, from the isotropic transition by Mitrović's fit, the coherence length from that gap, and the penetration depth from λ and the plasma energy, as means over directions for a crystal without defects."], "caution": "The crystal's structure or ground state is in some doubt; see the notes after the results.", "structure": {"cell": {"a": 3.025, "c": 4.275}, "sites": [["Ti", "1a", 0, 0, 0], ["Ti", "1d", 0.5, 0.5, 0.5], ["C", "1b", 0, 0, 0.5], ["N", "1c", 0.5, 0.5, 0]], "relaxed_in": "r²SCAN", "starting_structure": "an ordered model of a disordered alloy, made by putting other elements into a structure from the Materials Project or the Crystallography Open Database and relaxing it with the learned potential PET-OMat"}, "values": {"electron_phonon_coupling_lambda": 0.49, "lambda_by_the_element_that_moves": {"Ti": 0.31, "C": 0.09, "N": 0.09}, "three_lowest_branches_share_of_lambda_percent": 41, "most_strongly_coupled_share_of_the_zone_that_gives_half_of_lambda_percent": 41, "superconducting_temperature_K": 2.6, "superconducting_temperature_at_other_mu_star_K": {"0.10": 4.6, "0.16": 1.2}, "superconducting_temperature_anisotropic_K": 3.6, "superconducting_temperature_by_mcmillans_formula_K": 3.0, "superconducting_temperature_by_allen_and_dynes_formula_K": 3.0, "superconducting_gap_meV": 0.39, "gap_spread_percent": 92, "london_penetration_depth_nm": 40, "coherence_length_nm": 240, "sommerfeld_coefficient_with_phonon_enhancement_mJ_per_K2_per_mol_of_formula_units": 4.4, "states_of_both_spins_at_fermi_level_per_eV_per_atom": 0.31, "plasma_energy_eV": 5.9, "root_mean_square_fermi_speed_1e6_m_per_s": 0.65, "coupling_weighted_logarithmic_mean_phonon_energy_meV": 40, "coupling_weighted_root_mean_square_phonon_energy_meV": 50, "lambda_times_mean_square_phonon_energy_meV2": 1200, "phonon_energy_below_which_half_of_lambda_lies_meV": 38, "highest_phonon_energy_meV": 91}, "ground_state": {"method": "r²SCAN", "program": "dft", "energy_above_hull_meV_per_atom": 6, "magnetic_order": "none"}, "notes_on_the_results": {"notes": ["The anisotropic transition temperature is from equations that let the gap vary over the Fermi surface, and follow the density of states away from the Fermi level. At a quarter of that temperature, the middle 90% of the states at the Fermi level have gaps of 0.28 to 0.71 meV, a spread of 92% of their mean.", "With an eighth of the points on the mesh for the Fermi surface, λ comes out within 1%, and the transition within 0.1 K. The full mesh's density of states is within 3% of the converged one. The phonons' own mesh wasn't refined.", "The remaining notes are on the crystal's structure and ground state.", "The crystal lies 6 meV per atom above another structure of this formula, one from our own calculations in space group I4_1/amd."]}, "run_times": {"this_property": ["r²SCAN single point (4 atoms, 216 k-points): 4 s on 4 vCPUs (AMD EPYC).", "r²SCAN relaxation (4 atoms, 864 k-points, 5 steps): 6 s on 4 vCPUs (AMD EPYC).", "r²SCAN relaxation (4 atoms, 5,324 k-points, 4 steps): 7 s on 16 vCPUs (AMD EPYC).", "r²SCAN DFPT electron–phonon coupling with its ground state, Boltzmann resistivity and Eliashberg equations (4 atoms, 864 k-points, 32-point q-mesh, 16,384-point fine k- and q-mesh): 16 min on 16 vCPUs (AMD EPYC).", "Together these used 4.2 vCPU-hours."]}}